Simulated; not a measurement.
{"molecule": "GeHF2Cl", "what": "The cross section and rate for the ionisation of chlorodifluorogermane by electrons, with its polarisability, in the gas", "formula": "HClF2Ge", "about": "Each species is calculated as one molecule in vacuum, in its lowest form found. Molecules are chosen to fill series, and some have never been made.", "series": ["The ions of MHF2Cl, in the gas", "The ions of GeHFₙCl, in the gas"], "method": {"structure": "The lowest form found of the neutral, a singlet, from starts that the learned potential OrbMol-v2 proposed. It was relaxed in ωB97X-D3(BJ), in PySCF.", "cross_section": "The binary-encounter-Bethe (BEB) model of Kim and Rudd (Phys. Rev. A 50, 3954), a formula with no fitted constant, on the binding and kinetic energies of Hartree–Fock orbitals from PySCF 2.15.1. Those are in def2-TZVP. The level with the largest share (94%) of the orbital that ωB97X-D3(BJ)'s ion lacks is moved to ωB97M-V's vertical ionisation energy, as is any that lies above that, and the others keep Hartree–Fock's energies, which are often too deep. The rates depend strongly on those levels, so they're rougher than the peak. It's the total over all the ions that a collision gives, but leaves out excitation followed by autoionisation. Orbitals of like energies are listed together. Atoms beyond Ne have that basis uncontracted, and SBKJC core potentials, after Huo and Kim (Chem. Phys. Lett. 319, 576). Ionisation from those cores is left out.", "on_G₀W₀'s_levels": "The same sum, on ωB97X-D3(BJ)'s orbitals in that basis, with their binding energies from PySCF's G₀W₀ (density-fitted, by analytic continuation), and with no level moved. Each estimates a band of the photoelectron spectrum, without spin–orbit coupling, though beyond about 20 eV a real band often breaks up into satellites. Levels that DFT puts deeper than 40 eV only keep DFT's energies, and are marked so. A level's make-up is Löwdin's, in the free atoms' orbitals.", "dipole_and_polarisability": "ωB97M-V without its VV10 term, in PySCF, with all electrons in x2c-TZVPPall and diffuse functions. The polarisability is the electronic part alone, from the dipole in small static fields."}, "checks_against_measurements": ["On 13 measured peak cross sections of main-group molecules (etchants, CO2 and halides of Si, Ga, Ge and Sn), BEB on Hartree–Fock's levels is off by a mean of 1.54 Å² (20.6%), and it misses the limits that were set beforehand (20% in values, 50% in their differences, and 85% of those with the right sign). Its mean signed error is -9.8%, and its largest is 3.71 Å². Its differences between related molecules are 38% off, and 10 of the 11 that are clearly not zero have the right sign. On those 13, BEB on G₀W₀'s levels is off by 22.7%, and misses the limits too. On 7 more (alcohols, oxides of nitrogen and C2H2), which are too few to judge, the two are off by 12.5% and 20.6%, or 16.1% and 19.5% with a rough value for SiMe4.", "The rates, and the cross sections away from the peak, aren't checked.", "On 240 measured photoelectron bands up to 20 eV, of 50 small closed-shell molecules with no metal (matched in order), G₀W₀ is off by a mean of 0.24 eV (1.6%) and at most 1.0 eV, which passes the limit of 3% that was set beforehand. On 58 measured first bands of closed shells, many with heavy atoms, G₀W₀ is off by a mean of 0.15 eV (1.3%) and at most 0.5 eV, which passes the limit of 3% that was set beforehand. Radicals' aren't checked.", "On 16 measured polarisabilities (of hydrides, halides, three metallocenes and OsO4), ωB97M-V is off by a mean of 0.31 Å³ (3.6%), which passes the limit of 6% that was set beforehand, as do its trends. It had no case like this one, so this counts as unchecked."], "vertical_ionisation_energy_eV": {"ωB97M-V": 12.67, "PBE0-D3(BJ)": 12.52, "r²SCAN-D4": 12.35, "B2GP-PLYP-D3(BJ)": 12.67, "CCSD(T)": 12.74}, "Hartree–Fock_orbitals_[binding_eV,kinetic_eV,electrons]": [[13.5, 24.0, 2, "moved to the ionisation energy"], [13.6, 24.9, 2], [14.7, 30.0, 2], [16.5, 49.0, 2], [17.4, 86.1, 2], [17.8, 83.3, 2], [18.6, 70.5, 4], [18.8, 75.8, 2], [21.9, 47.9, 2], [30.6, 14.5, 2], [42.9, 103.0, 4], [715.5, 1013.4, 4]], "BEB_cross_section_Å²": {"15 eV": 0.317, "20 eV": 1.58, "30 eV": 4.07, "50 eV": 6.47, "70 eV": 7.25, "100 eV": 7.39, "200 eV": 6.27, "500 eV": 3.89, "1000 eV": 2.41}, "its_peak": {"eV": 90, "Å²": 7.42}, "BEB_rate_coefficient_for_Maxwellian_electrons_m³_per_s": {"kT = 2 eV": {"value": 4.6e-17, "with_the_methods'_highest_and_lowest_ionisation_energies": [4.5e-17, 5.1e-17]}, "kT = 3 eV": {"value": 6e-16, "with_the_methods'_highest_and_lowest_ionisation_energies": [5.9e-16, 6.4e-16]}, "kT = 5 eV": {"value": 5.6e-15, "with_the_methods'_highest_and_lowest_ionisation_energies": [5.6e-15, 5.9e-15]}, "kT = 10 eV": {"value": 3.9e-14, "with_the_methods'_highest_and_lowest_ionisation_energies": [3.9e-14, 3.9e-14]}}, "on_G₀W₀'s_levels": {"G₀W₀_levels_[binding_eV,kinetic_eV,electrons,make-up]": [[12.9, 25.1, 2, "89% Cl 3p"], [13.0, 27.7, 2, "92% Cl 3p"], [13.9, 45.1, 2, "37% Cl 3p, 35% F 2p"], [15.2, 68.1, 2, "73% F 2p"], [15.2, 87.0, 2, "98% F 2p"], [15.5, 83.2, 2, "98% F 2p"], [16.4, 58.9, 2, "63% F 2p, 20% Cl 3p"], [16.8, 55.9, 2, "62% F 2p, 20% Ge 4p"], [17.0, 76.3, 2, "87% F 2p"], [20.1, 40.7, 2, "37% F 2p, 29% Ge 4s"], [26.1, 14.8, 2, "82% Cl 3s"], [37.0, 103.1, 4, "88% F 2s"], [673.8, 1012.9, 4, "100% F 1s", "DFT's"]], "BEB_cross_section_Å²": {"15 eV": 0.381, "20 eV": 2.0, "30 eV": 4.78, "50 eV": 7.39, "70 eV": 8.21, "100 eV": 8.32, "200 eV": 7.01, "500 eV": 4.32, "1000 eV": 2.67}, "its_peak": {"eV": 88, "Å²": 8.36}, "BEB_rate_coefficient_for_Maxwellian_electrons_m³_per_s": {"kT = 2 eV": 5.7e-17, "kT = 3 eV": 7.4e-16, "kT = 5 eV": 6.8e-15, "kT = 10 eV": 4.5e-14}, "agreement": "Its first level, at 12.88 eV, is 2% above ωB97M-V's vertical ionisation energy without its spin–orbit shift. Its peak is 13% above that on Hartree–Fock's levels, and its rate at kT = 3 eV is 23% above theirs."}, "in_ωB97M-V": {"dipole_moment_D": 2.27, "mean_polarisability_Å³": 6.33}, "atoms_in_ωB97X-D3(BJ)_Å": "Ge 0.000 0.000 0.000; H 1.165 -0.740 -0.628; F 0.390 1.655 0.237; F -0.335 -0.616 1.567; Cl -1.780 -0.085 -1.121", "run_times": ["ωB97X-D3(BJ) relaxations of a neutral species, with its vibrations, and its single points in four functionals and with spin–orbit coupling, and its ions at that structure, its Hartree–Fock orbitals and its dipole in small fields, in PySCF (5 atoms): 223 s on 4 vCPUs (AMD EPYC).", "ωB97X-D3(BJ) single points of a neutral and its cation, with the neutral's Hartree–Fock orbitals and G0W0 levels, in PySCF (5 atoms): 28 s on 4 vCPUs (Intel Xeon)."]}